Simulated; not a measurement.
{"formula": "TiVCu4Zn2", "space_group": "P4/mmm", "property": "magnetic ground state among collinear orders", "method": {"name": "r²SCAN", "program": "dft", "known_error": "On metals of V to Ni other than oxides and halides in our tests, it told rightly whether a magnet has a net moment or is an antiferromagnet in 82 of 96, made strong magnets' net moments 14% too large on average, and gave moments to 13 of 22 that have no magnetic order. Its competing phases and elements may have used any of our builds. Put on one zero, their energies agreed within 0.13 meV per atom in nine of ten, but about one magnetic run in fifty ended in another state."}, "notes": ["The moments are spins alone, and a site's is that within a sphere whose radius is about 0.4 of its atom's shortest bond.", "Plain r²SCAN's moments in the antiferromagnetic metals that we tested were about right where the measured ones are large, but 1 to 2 μB too high where those are about 2 μB or less. Plain r²SCAN also gives moments, small or large, to many metals that have no magnetic order."], "caution": "Some of these results are doubtful; see the notes after them.", "values": {"magnetic_order": "antiferromagnetic", "kind_of_order_is_decided_in_this_method": true, "net_moment_μB_per_formula_unit": 0.0, "site_moments_μB": {"V": [1.61, -1.61]}, "list_of_orders": [{"order": "the ground state's order (spins opposed in half of the V–V pairs at 4.12 Å and all at 6.03 Å)", "energy_meV_per_magnetic_atom": -43}, {"order": "spins opposed in all of the V–V pairs at 4.12 Å and none at 6.03 Å", "energy_meV_per_magnetic_atom": -39}, {"order": "spins opposed in half of the V–V pairs at 4.12 Å and none at 6.03 Å", "energy_meV_per_magnetic_atom": -30}, {"order": "parallel spins (0.5 μB on Ti and 1.1 μB on V)", "energy_meV_per_magnetic_atom": 0}]}, "structure": {"cell": {"a": 4.179, "c": 5.89}, "sites": [["Ti", "1a", 0, 0, 0], ["V", "1d", 0.5, 0.5, 0.5], ["Cu", "4i", 0, 0.5, 0.253], ["Zn", "1b", 0, 0, 0.5], ["Zn", "1c", 0.5, 0.5, 0]], "relaxed_in": "r²SCAN", "starting_structure": "a calculated one from the Open Quantum Materials Database"}, "ground_state": {"method": "r²SCAN", "program": "dft", "energy_above_hull_meV_per_atom": 54}, "notes_on_the_results": {"notes": ["By their coarse meshes of k-points, the list's energies can be several meV off.", "Spins are opposed in half of the V–V pairs at 4.18 Å and in all at 5.89 Å. The spins form alternating (101) layers, 3.4 Å apart.", "This is the lowest state found from 12 collinear starts. The list's distances and energies, per V, are from rougher runs with fewer k-points, on the structure relaxed from parallel spins. With the two compared states relaxed and with the full k-points, this state lies 57 meV per V below parallel spins. The list leaves out further states, from −21 up."]}}